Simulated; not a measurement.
{"formula": "CaCuAu3", "space_group": "I4mm", "property": "electric field gradients and quadrupole couplings", "method": {"name": "r²SCAN", "program": "dft", "known_error": "These runs use's own PAW data, which differ from the ground state's."}, "notes": ["The gradients are for atoms at rest. Vzz is the tensor's principal value of largest size. A coupling is the size of eQVzz/h, for the isotope's tabulated quadrupole moment Q (Stone, IAEA, INDC(NDS)-0833, 2021). A site's number counts its element's sites in the structure's order.", "Spin–orbit coupling is left out, which can move the gradients at and beside Au. In our tests it moved some heavy elements' by next to nothing, and Bi's in Bi₂Se₃ by over half."], "caution": "Some of these results are doubtful; see the notes after them.", "values": {"sites": {"Ca": {"Vzz_1e21_V_per_m2": 1.77, "asymmetry": 0.0, "isotope": "43Ca", "quadrupole_coupling_size_MHz": 1.75, "highest_NQR_line_MHz": 0.374}, "Cu": {"Vzz_1e21_V_per_m2": -5.0, "asymmetry": 0.0, "isotope": "63Cu", "quadrupole_coupling_size_MHz": 26.6, "highest_NQR_line_MHz": 13.3}, "Au1": {"Vzz_1e21_V_per_m2": -26.6, "asymmetry": 0.0, "Vzz_axis": "along c (towards a neighbouring Cu)", "isotope": "197Au", "quadrupole_coupling_size_MHz": 352, "highest_NQR_line_MHz": 176}, "Au2": {"Vzz_1e21_V_per_m2": 15.4, "asymmetry": 0.12, "Vzz_axis": "along c", "isotope": "197Au", "quadrupole_coupling_size_MHz": 203, "highest_NQR_line_MHz": 102}}}, "structure": {"cell": {"a": 4.088, "c": 11.903}, "sites": [["Ca", "2a", 0, 0, 0], ["Cu", "2a", 0, 0, 0.4013], ["Au", "2a", 0, 0, 0.6063], ["Au", "4b", 0, 0.5, 0.2716]], "relaxed_in": "r²SCAN", "starting_structure": "a calculated one from the Alexandria database"}, "ground_state": {"method": "r²SCAN", "program": "dft", "energy_above_hull_meV_per_atom": 91, "magnetic_order": "none"}, "notes_on_the_results": {"notes": ["By Löwdin's projections in the DFT code, Au1's d orbitals hold 9.74 electrons, and dxy + dx²−y² − (dxz + dyz)/2 − dz² is +0.03, with z along the axis of Vzz; Au2's d orbitals hold 9.75 electrons, and dxy + dx²−y² − (dxz + dyz)/2 − dz² is 0.00, with z along the axis of Vzz. These counts move charge from anions to cations, so they compare only between sites with like neighbours, and to about 0.03 electron. A positive imbalance makes Vzz more positive, but uneven p orbitals, which aren't counted, often outweigh it.", "The gradient at Au1 and Au2 is less sure than the known error says. Those of linear gold(I) were 11 to 38% too small, and those of square-planar gold(III) up to 1.9 mm/s off, most of all where the measured one is near zero.", "At Ca and Cu, a coarser mesh of k-points may change the gradient by up to a quarter, or by 0.04 × 10²¹ V/m² where it is small."]}, "run_times": {"this_property": ["r²SCAN single point with electric field gradients (5 atoms, 4,000 k-points): 1.8 min on 4 vCPUs (Intel Xeon).", "r²SCAN single point with electric field gradients on a coarser k-mesh as a check (5 atoms, 1,944 k-points): 24 s on 4 vCPUs (Intel Xeon).", "r²SCAN single point (5 atoms, 864 k-points): 29 s on 4 vCPUs (Intel Xeon).", "Together these used 11 vCPU-minutes."]}}